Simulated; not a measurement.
{"formula": "KNaPa2O6", "space_group": "R3", "property": "refractive index and optical absorption", "method": {"name": "r²SCAN by independent particles, moved to HSE06's gap, without excitons, local fields, phonons or spin–orbit coupling", "program": "dft", "known_error": "In our tests on 54 crystals with direct gaps over 1.2 eV, it missed the refractive index measured below the gap by 3% on average, while Abbe numbers were about a quarter too high, and absorption near the edge was often only half the measured."}, "notes": ["If p, d or f levels of Pa form a band edge, spin–orbit coupling mixes them, which can brighten a weak or forbidden transition, though not one that parity forbids. r²SCAN misplaces the f levels of Pa, so the transitions from or to them are unreliable.", "The onsets share the error of HSE06's gap. In our three tests on gaps that end in an empty f level, HSE06 without spin–orbit coupling lay 0 to 1.1 eV above the measured optical gap.", "Coordinates of k are in the reciprocal axes of the conventional cell.", "The remaining notes are on the crystal's structure and ground state.", "Few compounds of Pa have been made, so a missing competing phase is likelier than usual.", "Where empty 5f levels set the gap, that in r²SCAN can be far narrower than a hybrid functional's, and we haven't tested it against measurement.", "With spin–orbit coupling a gap in r²SCAN is usually too narrow, so it needn't be nearer the real one than the gap without."], "caution": "Some of these results are doubtful; see the notes after them.", "values": {"refractive_index_at_long_wavelengths": 1.92, "electronic_permittivity": 3.69, "refractive_index_at_589_nm": 1.96, "birefringence_at_long_wavelengths": 0.001, "birefringence_at_589_nm": 0.001, "abbe_number": 36, "onset_of_direct_absorption_at_1_per_μm_eV": 5.5, "onset_above_band_gap_eV": 0.45, "onset_of_direct_absorption_at_10_per_μm_eV": 5.86, "direct_absorption_at_589_nm_per_μm": 0, "efficiency_of_an_ideal_solar_cell_0.5_μm_thick_by_direct_absorption_percent": 0.0}, "structure": {"cell": {"a": 6.019, "c": 14.996}, "sites": [["K", "3a", 0, 0, 0], ["Na", "3a", 0, 0, 0.4777], ["Pa", "3a", 0, 0, 0.25], ["Pa", "3a", 0, 0, 0.7522], ["O", "9b", 0.0011, 0.4181, 0.5021], ["O", "9b", 0.0081, 0.5586, 0.0054]], "relaxed_in": "r²SCAN", "starting_structure": "a calculated one from the Alexandria database"}, "ground_state": {"method": "r²SCAN", "program": "dft", "energy_above_hull_meV_per_atom": 25, "magnetic_order": "none"}, "notes_on_the_results": {"notes": ["Every transition is moved up by 1.58 eV, which makes the least direct gap 5.06 eV, as in HSE06. That is also its band gap, to within 0.02 eV.", "The transition across r²SCAN's least direct gap, at a point near k = (0, 0, 0.14), is forbidden or nearly so: its Kane energy 2|p|²/m is under 0.01 eV. The first transition at that point whose mean Kane energy is 1 eV or more lies 0.88 eV higher.", "Direct absorption that is under 1 per μm, but can still matter in a thick piece, begins at the least direct gap of 5.06 eV.", "Up to 12 eV, the mean ε₂, smoothed by 0.1 eV, has peaks of 4.7 at 6.3 eV, 5.3 at 7.9 eV and 4.8 at 9.1 eV.", "Spin–orbit coupling, which is left out, narrows the least direct gap by 0.68 eV, and may move the onsets by as much."]}, "run_times": {"this_property": ["HSE06 single point with band energies (10 atoms, 3×3×3 k-mesh, bands at 4 k-points): 27 s on 16 vCPUs (Intel Xeon).", "r²SCAN single point with independent-particle optics (10 atoms, 5×5×5 k-mesh, 97 bands, k·p interpolation between the k-points): 95 s on 4 vCPUs (Intel Xeon).", "r²SCAN single point with independent-particle optics (10 atoms, 5×5×5 k-mesh, 1 k-point for the optics, 41 empty bands): 41 s on 4 vCPUs (Intel Xeon).", "Together these used 16 vCPU-minutes."]}}